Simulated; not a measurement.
{"formula": "ZnCoPdO4", "space_group": "Imma", "property": "band gap and magnetic moments under pressure", "method": {"name": "r²SCAN+U (U = 2.3 eV on Co), from cells of slightly less and more volume with the shape and atoms relaxed, at 0 K", "program": "dft", "known_error": "In our tests of r²SCAN on nine mostly stiff crystals without moments, the gap's dE/d ln V was on average 1.0 eV from the measured one and its dE/dP 7 meV per GPa, though a soft crystal's error per GPa can be many times that, and those tests say nothing of a magnet's slopes."}, "notes": ["The remaining notes are on the crystal's structure and ground state.", "In our tests on oxides, the gap in r²SCAN with a U missed measured ones by 0.5 eV on average, and was about as often too wide as too narrow.", "r²SCAN+U can choose the wrong magnetic order, or give one to a crystal that really has none."], "caution": "Some of these results are doubtful; see the notes after them.", "values": {"gap_slope_with_pressure_meV_per_GPa": -1.9, "gap_slope_with_log_volume_eV": 0.32, "least_direct_gap_slope_with_log_volume_eV": 1.11, "log_moment_slope_with_log_volume": 0.0, "hydrostatic_bulk_modulus_GPa": 169}, "structure": {"cell": {"a": 5.86, "b": 6.039, "c": 8.673}, "sites": [["Zn", "4e", 0, 0.25, 0.6458], ["Co", "4c", 0.25, 0.25, 0.25], ["Pd", "4a", 0, 0, 0], ["O", "8h", 0, 0.0177, 0.2311], ["O", "8i", 0.2296, 0.25, 0.0001]], "relaxed_in": "r²SCAN+U (U = 2.3 eV on Co)", "starting_structure": "a calculated one from the Alexandria database"}, "ground_state": {"method": "r²SCAN+U", "program": "dft", "energy_above_hull_meV_per_atom": 53, "band_gap_eV": 0.27, "magnetic_order": "antiferromagnetic"}, "notes_on_the_results": {"notes": ["With 1% less and more volume (steps of 0.01 in ln V), and the shape and atoms relaxed, in the same magnetic order, the pressure changes by +1.74 and −1.65 GPa, which is a bulk modulus of 169 GPa. Each 1% of volume changes a by 0.42%, b by 0.26% and c by 0.32%.", "The r²SCAN+U gap changes by −3 meV when squeezed and by +4 meV when stretched, so dE/d ln V is 0.32 eV and dE/dP is −1.9 meV per GPa.", "The least direct gap changes by −11 meV when squeezed and by +11 meV when stretched, so its dE/d ln V is 1.11 eV and its dE/dP is −6.5 meV per GPa.", "The integral of the spin density's size, which is 0.43 μB per atom, changes by 0.00% when squeezed and by 0.00% when stretched, so d ln m/d ln V is 0.00.", "A slope of under 1 eV in the volume is within the method's error, so even its sign is unsure."]}, "run_times": {"this_property": ["r²SCAN+U relaxation in a fixed cell, 7 runs (28 atoms, 147 k-points, spin-polarised): from 59 s (1 step) to 2.2 min (4 steps) on 16 vCPUs (AMD EPYC), summing to 12 min.", "r²SCAN+U single point with band energies, 3 runs (28 atoms, 147 k-points, bands at 153 k-points, spin-polarised): 2.0 to 3.6 min each on 16 vCPUs, summing to 7.8 min.", "Together these used 5.4 vCPU-hours."]}}